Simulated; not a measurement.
{"material": "amorphous Zr₅₈Cu₄₂", "family": "amorphous metals", "design": {"base": "Zr", "second": "Cu", "second_percent": 42, "third": null, "third_percent": 0, "fourth": null, "fourth_percent": 0}, "nominal_atomic_percent": {"Cu": 42.0, "Zr": 58.0}, "method": "One cell of this glass, which learned potentials quenched from the melt and DFT then relaxed. One cell's values scatter about the glass's. So fast a quench leaves more disorder than a real glass has, and the composition may really crystallise or unmix. VASP then calculated the cells in r²SCAN at one k-point, without spin. A cell counts as relaxed if no force is over 0.15 eV/Å. For the moduli, our DFT code relaxed the atoms of this cell further, to a tolerance of 0.01 eV/Å, in r²SCAN at one k-point, at VASP's volume and with spin treated as in VASP. No atom moved by more than 0.04 Å. Our DFT code then relaxed the atoms again under each of six strains, at ±1%. A cell gives no moduli if an atom then moves by over 0.15 Å. One k-point is coarse for a metal, so a finer mesh could move the moduli either way. The moduli are Voigt's averages, an upper bound. Neighbours are counted within the mean of their solid-angle shells, and their means are over the atoms. The mean bond length averages each kind of bond's median. The formation energy is from the elements' crystals and molecules, whose runs had their own cutoff and k-meshes, with no correction.", "check_against_measurements": {"summary": "Against measurements on amorphous metals, this method's mean error, and its root-mean-square error in a change, were: density 3% high and 9% (31 cases); Young's modulus 9% low and 17% (58 cases, and 2 with no value). Over amorphous materials of all sorts, they were 1% high and 2% for 50 bond lengths, and 1% high and 13% for 53 coordination numbers. No formation energy or thermal conductivity was compared. Magnetisations were compared almost only for alloys rich in Fe, Co and Ni. The spins start parallel, so a dilute alloy can keep a moment here and really be no ferromagnet, as Co₄₅Y₅₅ did, with 0.12 T. Moduli for which DFT relaxed the atoms under strain, as here, weren't compared with measurements. In those that were, a learned potential proposed how the atoms shift, which relaxes them less fully, and so gives stiffer values. So this record's method is probably further below measured moduli, on average, than that comparison shows.", "properties": {"density": {"bar": "missed, with an error in a change of 9%, against a bar of 5.5% and 80% for predicting no change", "least_change_taken_as_resolved": "10%"}, "Young's modulus": {"bar": "unchecked", "least_change_taken_as_resolved": "22%"}}}, "atoms_in_the_cell": {"Cu": 42, "Zr": 58}, "density_g_per_cm3": 7.203, "youngs_modulus_gpa": 58.528, "mean_coordination": 12.22, "mean_bond_length_angstrom": 2.966, "formation_energy_ev_per_atom": -0.029, "bulk_modulus_gpa": 111.403, "shear_modulus_gpa": 20.719, "failures": [], "structure_from_the_learned_potential": {"cubic_cell_side_angstrom": 12.238, "positions_angstrom": {"Cu": [[2.159, 11.357, 9.842], [7.273, 10.14, 10.08], [7.979, 7.058, 7.409], [0.191, 8.554, 0.456], [7.124, 9.51, 7.616], [0.274, 2.422, 4.879], [11.502, 10.975, 7.605], [11.453, 5.814, 5.452], [3.72, 7.917, 6.525], [1.814, 9.027, 2.414], [11.98, 6.958, 8.103], [0.525, 9.489, 4.509], [0.59, 11.075, 12.031], [12.22, 4.972, 9.706], [4.106, 4.282, 9.204], [1.832, 3.291, 8.891], [10.013, 8.429, 1.398], [7.465, 4.607, 6.068], [8.288, 8.825, 5.576], [6.8, 5.105, 0.062], [5.482, 2.82, 7.245], [7.27, 9.494, 0.405], [2.632, 2.695, 6.066], [3.278, 2.046, 0.6], [4.942, 10.051, 6.61], [9.046, 10.703, 1.809], [10.031, 9.154, 3.792], [1.241, 6.826, 11.164], [0.024, 5.855, 0.873], [10.085, 3.617, 5.708], [5.799, 7.176, 1.0], [1.508, 3.852, 1.5], [8.679, 3.838, 3.675], [11.825, 11.919, 9.893], [6.509, 11.099, 2.188], [8.125, 0.666, 2.349], [9.209, 10.701, 6.881], [10.965, 11.076, 5.098], [6.493, 0.568, 9.721], [5.334, 9.017, 11.299], [8.612, 1.956, 10.806], [5.97, 9.642, 4.365]], "Zr": [[11.038, 8.596, 6.285], [1.933, 9.923, 7.337], [5.842, 2.876, 11.217], [4.646, 9.348, 1.764], [6.177, 7.195, 5.628], [6.783, 5.423, 2.773], [11.072, 2.527, 9.219], [2.989, 2.024, 3.371], [4.279, 4.442, 1.593], [2.658, 9.22, 11.494], [5.122, 12.204, 4.16], [8.885, 4.537, 10.655], [10.849, 6.953, 10.989], [0.487, 4.17, 6.927], [11.377, 3.627, 12.201], [9.106, 6.344, 4.641], [5.112, 3.688, 4.625], [4.421, 12.036, 11.943], [3.708, 0.338, 6.593], [0.144, 9.278, 9.614], [11.9, 7.328, 3.061], [7.594, 1.969, 5.029], [10.24, 1.064, 6.54], [7.511, 12.08, 12.073], [2.33, 4.273, 11.273], [3.697, 5.126, 6.699], [1.127, 12.178, 4.745], [6.566, 5.165, 8.7], [7.613, 7.409, 10.971], [7.651, 8.397, 2.765], [6.758, 12.099, 7.089], [8.498, 3.021, 1.178], [8.273, 11.247, 4.433], [1.962, 4.758, 3.959], [9.89, 5.311, 7.851], [11.255, 4.199, 3.166], [3.915, 1.607, 9.226], [5.3, 7.869, 8.61], [8.038, 2.581, 8.226], [2.591, 11.569, 1.952], [9.364, 5.893, 1.322], [9.947, 9.93, 11.508], [1.296, 1.306, 11.16], [4.549, 6.302, 11.07], [2.268, 6.643, 8.851], [9.245, 11.986, 9.27], [0.462, 1.464, 1.926], [4.698, 10.726, 9.232], [10.359, 1.198, 3.515], [11.695, 10.697, 2.263], [4.136, 6.731, 3.764], [1.048, 0.834, 7.827], [3.199, 9.766, 4.577], [1.461, 7.114, 5.726], [2.494, 6.771, 1.264], [5.796, 1.811, 2.04], [10.47, 0.612, 0.063], [9.405, 8.725, 8.792]]}}, "structure_relaxed_by_dft": {"cubic_cell_side_angstrom": 12.243, "positions_angstrom": {"Cu": [[2.188, 11.409, 9.792], [7.388, 10.092, 10.067], [7.906, 7.024, 7.566], [0.148, 8.603, 0.439], [7.112, 9.548, 7.639], [0.197, 2.41, 4.94], [11.548, 11.027, 7.516], [11.541, 5.756, 5.369], [3.792, 7.905, 6.522], [1.787, 9.09, 2.377], [11.956, 6.975, 8.108], [0.539, 9.507, 4.495], [0.578, 11.098, 12.018], [12.211, 5.041, 9.76], [3.986, 4.373, 9.268], [1.741, 3.265, 9.031], [9.938, 8.486, 1.356], [7.503, 4.544, 6.106], [8.305, 8.785, 5.675], [6.791, 4.92, 0.006], [5.562, 2.823, 7.185], [7.539, 9.255, 0.423], [2.556, 2.676, 6.066], [3.242, 2.078, 0.646], [4.951, 10.065, 6.665], [9.064, 10.73, 1.884], [10.009, 9.196, 3.809], [1.271, 6.917, 11.176], [12.209, 5.868, 0.804], [10.092, 3.634, 5.765], [6.132, 7.087, 0.995], [1.501, 3.859, 1.553], [8.735, 3.81, 3.744], [11.823, 11.959, 9.866], [6.529, 10.878, 2.131], [8.004, 0.602, 2.359], [9.223, 10.723, 6.916], [10.926, 11.11, 5.064], [6.494, 0.615, 9.815], [5.481, 9.145, 11.337], [8.472, 1.968, 10.897], [5.97, 9.553, 4.503]], "Zr": [[11.091, 8.599, 6.255], [1.995, 10.041, 7.281], [5.615, 2.808, 11.123], [4.597, 9.174, 1.656], [6.211, 7.037, 5.675], [6.85, 5.371, 2.871], [11.15, 2.557, 9.223], [2.977, 2.056, 3.443], [4.307, 4.491, 1.543], [2.671, 9.292, 11.469], [5.122, 12.136, 3.878], [8.986, 4.526, 10.624], [10.862, 7.02, 10.997], [0.544, 4.266, 7.01], [11.335, 3.589, 12.242], [9.148, 6.355, 4.717], [5.102, 3.66, 4.598], [4.409, 12.035, 11.973], [3.811, 0.314, 6.356], [0.168, 9.294, 9.495], [11.778, 7.375, 3.018], [7.516, 1.938, 5.007], [10.139, 1.12, 6.547], [7.462, 11.919, 12.109], [2.275, 4.332, 11.356], [3.637, 5.092, 6.7], [1.117, 12.141, 4.723], [6.486, 5.079, 8.777], [7.625, 7.3, 10.854], [7.645, 8.363, 2.904], [6.779, 12.185, 7.217], [8.577, 3.014, 1.261], [8.203, 11.24, 4.506], [1.951, 4.751, 4.004], [9.874, 5.327, 7.851], [11.268, 4.2, 3.126], [3.861, 1.597, 8.91], [5.31, 7.885, 8.679], [8.078, 2.622, 8.237], [2.579, 11.633, 1.896], [9.299, 5.908, 1.272], [10.026, 9.992, 11.48], [1.362, 1.274, 11.154], [4.478, 6.451, 11.214], [2.301, 6.721, 8.856], [9.246, 12.092, 9.306], [0.439, 1.455, 1.939], [4.784, 10.825, 9.299], [10.282, 1.187, 3.536], [11.703, 10.729, 2.224], [4.218, 6.679, 3.744], [1.034, 0.88, 7.695], [3.256, 9.727, 4.534], [1.483, 7.142, 5.694], [2.351, 6.78, 1.382], [5.817, 1.908, 1.898], [10.416, 0.631, 0.057], [9.46, 8.745, 8.757]]}}, "run_times": ["tight r²SCAN relaxation in our DFT code, 6 runs (100 atoms): 53 to 195 s each on 16 vCPUs (AMD EPYC, Intel Xeon).", "r²SCAN relaxations in our DFT code at a strain of each sign, 27 runs (100 atoms): 70 to 215 s each on 16 vCPUs (AMD EPYC, Intel Xeon)."]}